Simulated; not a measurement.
{"material": "WIr₃ on GaN(10-10)", "family": "contacts to nitride semiconductors", "design": {"semiconductor": "GaN", "face": "(10-10)", "contact": "WIr3"}, "name": "WIr₃ on GaN(10-10)", "semiconductor": "GaN", "semiconductor_face": "(10-10)", "contact": "WIr3", "contact_structure": "relaxed from COD 1538094", "contact_space_group": "P6_3/mmc", "spin": "none, so any magnetic order is left out", "terminating_element": null, "segregated_element": null, "method": "Periodic cells of alternating semiconductor and contact, each with two interfaces and its own orientation of the contact, which takes the strain. The learned potential PET-MAD chose each cell's endings and arrangement. Our DFT code then relaxed all but the semiconductor's middle in r²SCAN (PAW, 480 eV). A barrier joins r²SCAN's Fermi level to the bulk's HSE06 band edges through the electrostatic potential in that middle, with spin–orbit coupling in the valence edge. It and the interface energy are means of the cell's two interfaces. The interface energy is against the bulk semiconductor and the strained contact, whose strain energy is the learned potential's, at the chemical potentials given, and against the pure element for any added atoms. A relaxation has settled once its forces are under 0.12 eV/Å and the next step promises under 0.03 eV, or once they are under 0.35 eV/Å and two steps have gained under 0.03 eV.", "check_against_measurements": {"summary": "This method failed its comparison with measurements on such contacts. Against published electron barriers of 13 contacts on GaN and AlN, it was 1.16 eV off (root mean square), though studies of n-type and p-type layers differ by more than that among themselves. Within one study, the difference between two contacts was 1.00 eV off, which is worse than the 0.42 eV of predicting none. AlGaN₂, BN, most compounds and interface energies are unchecked. That comparison came before the search was made to favour stoichiometric faces, and a rerun of most of its cases was still worse than predicting none. The calculated gaps of GaN and AlN are 3.15 and 5.61 eV, against a measured 3.43 (Liu et al., MRS Proceedings) and 6.02 (Physical Review B 82, 075208, 2010). So these values are this method's, and aren't known to be a real contact's.", "properties": {}}, "notes": ["every interface is clean and at 0 K; the search lets the outer 3 to 4 Å of each crystal mix, which for a reactive metal can take up most or all of the contact, as that may be only 11 Å thick", "the search is short and can miss the lowest arrangement, and the barriers have no image lowering or band bending", "the k-mesh is shifted to leave out the zone's centre, so states at a band's very edge aren't sampled; a negative barrier means that the Fermi level lies in the band, and its size is rough", "VASP supplied the band edges' small steps from the k-mesh to the true extrema, and the spin–orbit shift"], "electron_barrier_eV": 1.26, "hole_barrier_eV": 1.9, "hse06_band_gap_eV": 3.15, "interface_energy_J_per_m2": 2.28, "values_are": "means over the cells", "cells_without_a_result": 0, "barrier_standard_error_eV": 0.16, "barrier_standard_error_is": "from the 0.27 eV by which such a contact's cells usually scatter", "chemical_potentials_against_the_elements_eV": {"Ga": -0.65, "N": -0.65, "W": -0.73, "Ir": -0.24}, "cells": [{"contact_face": "(0001)", "contact_strains_percent": [0.3, -5.7], "area_angstrom2": 49.7, "formula": "Ga49Ir36N46W12", "electron_barrier_eV": 1.2, "hole_barrier_eV": 1.95, "interface_energy_J_per_m2": 2.49, "rough_electron_barriers_at_the_semiconductors_upper_and_lower_faces_from_the_field_in_its_middle_eV": [1.3, 1.1], "k_mesh": [6, 4, 1], "largest_force_eV_per_angstrom": 0.104, "relaxation_settled": true, "thickest_mixed_layer_angstrom": 0.0, "contact_atoms": 48, "contact_atoms_over_3.6_angstrom_from_the_semiconductors": 32, "structure_from_the_learned_potential": {"lattice_angstrom": [[0.0, 5.194, 0.0], [-9.565, 0.0, 0.0], [-4.7, 0.584, 36.191]], "species": ["Ir", "Ir", "Ir", "Ir", "Ir", "W", "Ir", "W", "W", "Ir", "Ir", "Ir", "Ir", "Ir", "Ir", "W", "Ga", "Ga", "Ga", "Ga", "N", "N", "Ga", "Ga", "N", "N", "Ga", "Ga", "N", "Ga", "Ga", "N", "N", "N", "N", "N", "Ga", "Ga", "Ga", "Ga", "N", "Ga", "N", "Ga", "N", "Ga", "N", "Ga", "N", "Ga", "N", "Ga", "N", "Ga", "N", "Ga", "N", "Ga", "N", "Ga", "N", "Ga", "N", "Ga", "N", "Ga", "N", "Ga", "N", "Ga", "N", "Ga", "N", "Ga", "N", "Ga", "N", "Ga", "N", "Ga", "N", "Ga", "N", "Ga", "N", "Ga", "N", "Ga", "N", "Ga", "Ga", "N", "N", "Ga", "N", "N", "Ga", "Ga", "N", "N", "N", "Ga", "Ga", "N", "Ga", "Ga", "N", "N", "Ga", "N", "Ga", "W", "Ir", "Ir", "Ir", "Ir", "Ir", "W", "Ir", "Ir", "Ir", "Ir", "Ir", "Ir", "W", "Ir", "W", "Ir", "Ir", "Ir", "Ir", "Ir", "Ir", "W", "W", "Ir", "Ir", "Ir", "Ir", "Ir", "Ir", "W", "W"], "cartesian_positions_angstrom": [[-5.65, 1.819, -14.839], [-3.256, 3.126, -14.83], [-5.655, 4.418, -14.825], [-0.865, 1.828, -14.852], [-0.868, 4.408, -14.84], [-8.004, 3.119, -14.773], [-8.026, 0.524, -14.828], [-3.256, 0.525, -14.764], [-0.077, 0.525, -12.734], [-2.436, 1.806, -12.623], [-4.805, 0.525, -12.613], [-0.047, 3.111, -12.619], [-7.187, 4.437, -12.587], [-7.175, 1.82, -12.575], [-2.429, 4.39, -12.578], [-4.759, 3.091, -12.027], [-8.079, 3.16, -10.665], [-1.664, 0.064, -10.305], [-7.844, 0.486, -10.294], [-4.724, 0.136, -10.188], [-4.689, 3.203, -10.118], [-0.031, 0.625, -9.309], [-2.988, 2.607, -9.212], [-0.428, 2.598, -9.194], [-3.158, 0.625, -9.169], [-6.287, 0.655, -9.133], [-6.263, 2.592, -9.092], [-0.002, 5.182, -7.42], [-0.026, 3.23, -7.374], [-3.182, 5.184, -7.34], [-6.365, 5.192, -7.322], [-3.196, 3.233, -7.348], [-6.363, 3.246, -7.313], [-7.987, 0.634, -6.469], [-1.577, 0.638, -6.454], [-4.771, 0.638, -6.422], [-7.996, 2.591, -6.457], [-1.602, 2.597, -6.413], [-4.762, 2.589, -6.406], [-4.78, -0.0, -4.582], [-4.781, 3.241, -4.586], [-1.589, 0.004, -4.6], [-1.596, 3.242, -4.592], [-7.976, 0.001, -4.605], [-7.975, 3.235, -4.617], [-6.377, 2.599, -3.682], [-6.377, 0.642, -3.682], [-3.188, 2.599, -3.682], [-3.188, 0.642, -3.682], [0.0, 2.599, -3.682], [0.0, 0.642, -3.682], [-3.188, 0.002, -1.841], [-3.188, 3.239, -1.841], [0.0, 0.002, -1.841], [0.0, 3.239, -1.841], [-6.377, 0.002, -1.841], [-6.377, 3.239, -1.841], [-4.783, 2.599, -0.92], [-4.783, 0.642, -0.92], [-1.594, 2.599, -0.92], [-1.594, 0.642, -0.92], [-7.971, 2.599, -0.92], [-7.971, 0.642, -0.92], [-1.594, 0.002, 0.92], [-1.594, 3.239, 0.92], [-7.971, 0.002, 0.92], [-7.971, 3.239, 0.92], [-4.783, 0.002, 0.92], [-4.783, 3.239, 0.92], [-3.188, 2.599, 1.841], [-3.188, 0.642, 1.841], [0.0, 2.599, 1.841], [0.0, 0.642, 1.841], [-6.377, 2.599, 1.841], [-6.377, 0.642, 1.841], [0.0, 0.002, 3.682], [0.0, 3.239, 3.682], [-6.377, 0.002, 3.682], [-6.377, 3.239, 3.682], [-3.188, 0.002, 3.682], [-3.188, 3.239, 3.682], [-1.599, 2.599, 4.596], [-1.598, 0.64, 4.613], [-7.97, 2.599, 4.578], [-7.971, 0.647, 4.587], [-4.778, 2.599, 4.598], [-4.78, 0.64, 4.614], [-7.97, 5.203, 6.415], [-7.967, 3.251, 6.406], [-1.606, 5.196, 6.455], [-4.769, 5.195, 6.456], [-1.615, 3.239, 6.44], [-4.765, 3.237, 6.446], [0.004, 2.609, 7.299], [-9.556, 0.66, 7.336], [-6.384, 0.655, 7.343], [-6.38, 2.606, 7.315], [-3.188, 2.582, 7.384], [-3.188, 0.622, 7.433], [-0.007, 3.288, 9.1], [-6.367, 3.272, 9.13], [-9.553, 5.223, 9.17], [-6.384, 5.21, 9.172], [-3.19, 3.192, 9.265], [-3.186, 5.15, 9.297], [-7.982, 2.82, 10.068], [-7.967, 0.796, 10.124], [-1.528, 0.597, 10.136], [-1.534, 2.595, 10.128], [-4.843, 0.557, 10.151], [-4.822, 2.554, 10.15], [-7.957, 0.984, 12.08], [-0.968, 5.062, 12.119], [-5.438, 5.029, 12.153], [-8.027, 3.668, 12.457], [-5.65, 2.408, 12.515], [-0.785, 2.443, 12.525], [-3.162, 3.704, 12.546], [-3.238, 1.166, 12.536], [-7.113, 5.002, 14.582], [-9.517, 1.053, 14.621], [-4.757, 3.73, 14.655], [-2.334, 4.997, 14.659], [-2.338, 2.389, 14.683], [-4.785, 1.105, 14.634], [-7.165, 2.41, 14.688], [-9.524, 3.699, 14.69], [-0.775, 5.003, 16.904], [-5.564, 2.414, 16.89], [-7.944, 3.708, 16.887], [-3.168, 1.106, 16.895], [-0.774, 2.385, 16.893], [-5.57, 4.997, 16.895], [-3.165, 3.709, 16.907], [-7.952, 1.099, 16.876], [-2.36, 5.008, 19.131], [-7.148, 2.412, 19.129], [-2.357, 2.399, 19.13], [-7.143, 4.994, 19.131], [-4.757, 3.704, 19.123], [0.022, 1.104, 19.144], [0.03, 3.703, 19.148], [-4.758, 1.106, 19.112]]}, "structure_relaxed_in_r2scan": {"lattice_angstrom": [[0.0, 5.194, 0.0], [-9.565, 0.0, 0.0], [-4.738, 0.613, 36.159]], "species": ["Ir", "Ir", "Ir", "Ir", "Ir", "W", "Ir", "W", "W", "Ir", "Ir", "Ir", "Ir", "Ir", "Ir", "W", "Ga", "Ga", "Ga", "Ga", "N", "N", "Ga", "Ga", "N", "N", "Ga", "Ga", "N", "Ga", "Ga", "N", "N", "N", "N", "N", "Ga", "Ga", "Ga", "Ga", "N", "Ga", "N", "Ga", "N", "Ga", "N", "Ga", "N", "Ga", "N", "Ga", "N", "Ga", "N", "Ga", "N", "Ga", "N", "Ga", "N", "Ga", "N", "Ga", "N", "Ga", "N", "Ga", "N", "Ga", "N", "Ga", "N", "Ga", "N", "Ga", "N", "Ga", "N", "Ga", "N", "Ga", "N", "Ga", "N", "Ga", "N", "Ga", "N", "Ga", "Ga", "N", "N", "Ga", "N", "N", "Ga", "Ga", "N", "N", "N", "Ga", "Ga", "N", "Ga", "Ga", "N", "N", "Ga", "N", "Ga", "W", "Ir", "Ir", "Ir", "Ir", "Ir", "W", "Ir", "Ir", "Ir", "Ir", "Ir", "Ir", "W", "Ir", "W", "Ir", "Ir", "Ir", "Ir", "Ir", "Ir", "W", "W", "Ir", "Ir", "Ir", "Ir", "Ir", "Ir", "W", "W"], "cartesian_positions_angstrom": [[-5.617, 1.83, -14.854], [-3.241, 3.131, -14.872], [-5.626, 4.426, -14.844], [-0.858, 1.836, -14.84], [-0.837, 4.425, -14.84], [-7.977, 3.129, -14.755], [-8.011, 0.541, -14.847], [-3.236, 0.533, -14.736], [-0.036, 0.544, -12.702], [-2.447, 1.843, -12.624], [-4.79, 0.532, -12.625], [-0.032, 3.116, -12.624], [-7.193, 4.45, -12.6], [-7.159, 1.836, -12.584], [-2.4, 4.417, -12.603], [-4.71, 3.093, -11.983], [-8.081, 3.162, -10.665], [-1.678, 0.103, -10.344], [-7.831, 0.481, -10.3], [-4.731, 0.152, -10.191], [-4.675, 3.223, -10.086], [-0.03, 0.642, -9.322], [-2.978, 2.606, -9.179], [-0.448, 2.619, -9.216], [-3.158, 0.627, -9.174], [-6.291, 0.668, -9.125], [-6.282, 2.612, -9.092], [-0.003, 5.193, -7.433], [-0.026, 3.241, -7.374], [-3.181, 5.187, -7.346], [-6.365, 5.199, -7.321], [-3.203, 3.239, -7.318], [-6.362, 3.253, -7.3], [-7.99, 0.641, -6.467], [-1.575, 0.646, -6.455], [-4.77, 0.642, -6.416], [-7.999, 2.596, -6.462], [-1.6, 2.603, -6.414], [-4.767, 2.589, -6.4], [-4.78, -0.001, -4.585], [-4.782, 3.242, -4.578], [-1.589, 0.005, -4.607], [-1.594, 3.244, -4.587], [-7.978, 0.002, -4.611], [-7.975, 3.236, -4.614], [-6.377, 2.599, -3.682], [-6.377, 0.642, -3.682], [-3.188, 2.599, -3.682], [-3.188, 0.642, -3.682], [0.0, 2.599, -3.682], [0.0, 0.642, -3.682], [-3.188, 0.002, -1.841], [-3.188, 3.239, -1.841], [0.0, 0.002, -1.841], [0.0, 3.239, -1.841], [-6.377, 0.002, -1.841], [-6.377, 3.239, -1.841], [-4.783, 2.599, -0.92], [-4.783, 0.642, -0.92], [-1.594, 2.599, -0.92], [-1.594, 0.642, -0.92], [-7.971, 2.599, -0.92], [-7.971, 0.642, -0.92], [-1.594, 0.002, 0.92], [-1.594, 3.239, 0.92], [-7.971, 0.002, 0.92], [-7.971, 3.239, 0.92], [-4.783, 0.002, 0.92], [-4.783, 3.239, 0.92], [-3.188, 2.599, 1.841], [-3.188, 0.642, 1.841], [0.0, 2.599, 1.841], [0.0, 0.642, 1.841], [-6.377, 2.599, 1.841], [-6.377, 0.642, 1.841], [0.0, 0.002, 3.682], [0.0, 3.239, 3.682], [-6.377, 0.002, 3.682], [-6.377, 3.239, 3.682], [-3.188, 0.002, 3.682], [-3.188, 3.239, 3.682], [-1.601, 2.595, 4.599], [-1.598, 0.638, 4.61], [-7.97, 2.595, 4.578], [-7.97, 0.645, 4.584], [-4.777, 2.596, 4.602], [-4.779, 0.638, 4.611], [-7.968, 5.193, 6.418], [-7.968, 3.243, 6.399], [-1.606, 5.185, 6.458], [-4.77, 5.184, 6.458], [-1.618, 3.229, 6.438], [-4.763, 3.228, 6.442], [0.004, 2.597, 7.301], [-9.554, 0.648, 7.33], [-6.381, 0.645, 7.342], [-6.381, 2.596, 7.314], [-3.19, 2.57, 7.394], [-3.19, 0.611, 7.43], [-0.015, 3.27, 9.095], [-6.368, 3.262, 9.115], [-9.564, 5.205, 9.172], [-6.371, 5.196, 9.181], [-3.194, 3.168, 9.276], [-3.182, 5.129, 9.305], [-7.986, 2.822, 10.068], [-7.97, 0.791, 10.102], [-1.53, 0.557, 10.135], [-1.529, 2.538, 10.127], [-4.834, 0.525, 10.174], [-4.844, 2.514, 10.153], [-7.933, 1.013, 12.048], [-0.896, 5.106, 12.298], [-5.51, 5.091, 12.278], [-8.015, 3.647, 12.447], [-5.618, 2.474, 12.51], [-0.843, 2.47, 12.522], [-3.16, 3.724, 12.527], [-3.248, 1.15, 12.542], [-7.144, 5.033, 14.553], [-9.518, 1.123, 14.633], [-4.758, 3.753, 14.675], [-2.354, 5.047, 14.663], [-2.375, 2.43, 14.685], [-4.814, 1.145, 14.595], [-7.156, 2.441, 14.702], [-9.546, 3.751, 14.584], [-0.794, 5.047, 16.873], [-5.586, 2.457, 16.892], [-7.961, 3.751, 16.867], [-3.184, 1.138, 16.876], [-0.792, 2.43, 16.866], [-5.587, 5.036, 16.89], [-3.178, 3.74, 16.89], [-7.958, 1.135, 16.848], [-2.363, 5.045, 19.1], [-7.151, 2.452, 19.094], [-2.36, 2.43, 19.088], [-7.153, 5.034, 19.104], [-4.768, 3.734, 19.12], [0.011, 1.14, 19.095], [0.014, 3.739, 19.135], [-4.77, 1.139, 19.101]]}}, {"contact_face": "(10-10)", "contact_strains_percent": [-3.3, -5.7], "area_angstrom2": 66.2, "formula": "Ga64Ir55N63W18", "electron_barrier_eV": 1.19, "hole_barrier_eV": 1.96, "interface_energy_J_per_m2": 1.85, "rough_electron_barriers_at_the_semiconductors_upper_and_lower_faces_from_the_field_in_its_middle_eV": [1.36, 1.03], "k_mesh": [6, 2, 1], "largest_force_eV_per_angstrom": 0.059, "relaxation_settled": true, "thickest_mixed_layer_angstrom": 0.0, "contact_atoms": 73, "contact_atoms_over_3.6_angstrom_from_the_semiconductors": 52, "structure_from_the_learned_potential": {"lattice_angstrom": [[0.0, 5.194, 0.0], [-12.754, 0.0, 0.0], [-5.899, 2.551, 37.853]], "species": ["W", "W", "W", "Ir", "Ir", "Ir", "Ir", "Ir", "Ir", "Ir", "Ir", "Ir", "Ir", "Ir", "Ir", "Ir", "Ir", "Ir", "W", "W", "W", "Ir", "Ga", "Ga", "N", "Ga", "Ga", "N", "N", "N", "Ga", "N", "Ga", "Ga", "Ga", "N", "N", "N", "N", "Ga", "Ga", "Ga", "Ga", "N", "N", "N", "N", "N", "Ga", "Ga", "Ga", "N", "Ga", "Ga", "N", "Ga", "N", "Ga", "N", "Ga", "N", "Ga", "N", "Ga", "N", "Ga", "N", "Ga", "N", "Ga", "N", "Ga", "N", "Ga", "N", "Ga", "N", "Ga", "N", "Ga", "N", "Ga", "N", "Ga", "N", "Ga", "N", "Ga", "N", "Ga", "N", "Ga", "N", "Ga", "N", "Ga", "N", "Ga", "N", "Ga", "N", "Ga", "N", "Ga", "N", "Ga", "N", "Ga", "N", "Ga", "N", "Ga", "N", "Ga", "N", "Ga", "N", "Ga", "Ga", "N", "N", "Ga", "Ga", "N", "N", "N", "Ga", "Ga", "Ga", "Ga", "N", "N", "N", "Ga", "N", "N", "N", "N", "Ga", "Ga", "Ga", "N", "N", "N", "N", "Ga", "Ga", "Ga", "Ga", "W", "W", "W", "Ir", "Ir", "Ir", "Ir", "Ir", "Ir", "Ir", "Ir", "Ir", "Ir", "Ir", "Ir", "Ir", "Ir", "Ir", "W", "W", "W", "Ir", "Ir", "Ir", "Ir", "Ir", "Ir", "W", "W", "W", "Ir", "Ir", "Ir", "Ir", "Ir", "Ir", "Ir", "Ir", "Ir", "Ir", "Ir", "Ir", "W", "W", "W", "Ir", "Ir", "Ir", "Ir", "Ir", "Ir"], "cartesian_positions_angstrom": [[-11.159, 3.245, -15.688], [-6.919, 3.252, -15.683], [-2.65, 3.252, -15.674], [-0.538, 1.926, -14.954], [-9.026, 1.926, -14.959], [-4.785, 1.948, -14.956], [-4.785, 4.55, -14.949], [-0.526, 4.545, -14.897], [-9.039, 4.545, -14.901], [-11.156, 1.89, -13.485], [-2.662, 4.566, -13.264], [-6.904, 4.566, -13.267], [-2.655, 1.968, -13.248], [-6.91, 1.968, -13.251], [-11.161, 4.424, -13.213], [-4.782, 0.672, -12.583], [-0.497, 0.695, -12.43], [-9.067, 0.696, -12.432], [-4.786, 3.235, -12.195], [-0.918, 3.27, -11.886], [-8.651, 3.268, -11.888], [-11.158, 2.722, -11.083], [-11.162, 0.07, -10.27], [-4.784, 0.186, -10.224], [-4.784, 3.294, -10.226], [-8.027, 0.208, -10.177], [-1.539, 0.209, -10.174], [-1.58, 3.307, -10.109], [-7.986, 3.307, -10.112], [-3.173, 0.696, -9.232], [-3.192, 2.644, -9.248], [-6.395, 0.695, -9.232], [-6.374, 2.643, -9.248], [-12.634, 2.554, -9.134], [-9.683, 2.555, -9.133], [-12.742, 0.6, -9.098], [-9.578, 0.6, -9.099], [-3.192, 3.257, -7.412], [-6.376, 3.257, -7.413], [-3.181, 5.216, -7.381], [-6.386, 5.216, -7.382], [-12.749, 5.162, -7.306], [-9.571, 5.162, -7.306], [-12.747, 3.212, -7.327], [-9.573, 3.213, -7.327], [-4.784, 0.656, -6.473], [-1.607, 0.636, -6.434], [-7.96, 0.636, -6.434], [-4.783, 2.616, -6.462], [-1.608, 2.59, -6.443], [-7.958, 2.59, -6.443], [-11.16, 0.618, -6.399], [-11.16, 2.565, -6.397], [-4.782, 0.01, -4.611], [-4.783, 3.242, -4.623], [-1.598, 0.0, -4.591], [-1.598, 3.237, -4.612], [-11.159, -0.008, -4.57], [-11.16, 3.235, -4.586], [-7.967, 0.0, -4.591], [-7.968, 3.237, -4.611], [-6.377, 2.599, -3.682], [-6.377, 0.642, -3.682], [-3.188, 2.599, -3.682], [-3.188, 0.642, -3.682], [0.0, 2.599, -3.682], [0.0, 0.642, -3.682], [-9.565, 2.599, -3.682], [-9.565, 0.642, -3.682], [-3.188, 0.002, -1.841], [-3.188, 3.239, -1.841], [0.0, 0.002, -1.841], [0.0, 3.239, -1.841], [-9.565, 0.002, -1.841], [-9.565, 3.239, -1.841], [-6.377, 0.002, -1.841], [-6.377, 3.239, -1.841], [-4.783, 2.599, -0.92], [-4.783, 0.642, -0.92], [-1.594, 2.599, -0.92], [-1.594, 0.642, -0.92], [-11.16, 2.599, -0.92], [-11.16, 0.642, -0.92], [-7.971, 2.599, -0.92], [-7.971, 0.642, -0.92], [-1.594, 0.002, 0.92], [-1.594, 3.239, 0.92], [-11.16, 0.002, 0.92], [-11.16, 3.239, 0.92], [-7.971, 0.002, 0.92], [-7.971, 3.239, 0.92], [-4.783, 0.002, 0.92], [-4.783, 3.239, 0.92], [-3.188, 2.599, 1.841], [-3.188, 0.642, 1.841], [0.0, 2.599, 1.841], [0.0, 0.642, 1.841], [-9.565, 2.599, 1.841], [-9.565, 0.642, 1.841], [-6.377, 2.599, 1.841], [-6.377, 0.642, 1.841], [0.0, 0.002, 3.682], [0.0, 3.239, 3.682], [-9.565, 0.002, 3.682], [-9.565, 3.239, 3.682], [-6.377, 0.002, 3.682], [-6.377, 3.239, 3.682], [-3.188, 0.002, 3.682], [-3.188, 3.239, 3.682], [-1.599, 2.596, 4.571], [-1.603, 0.646, 4.577], [-11.153, 2.596, 4.571], [-11.152, 0.647, 4.574], [-7.973, 2.602, 4.612], [-7.972, 0.639, 4.635], [-4.78, 2.603, 4.613], [-4.782, 0.639, 4.637], [-11.133, 5.192, 6.386], [-1.617, 5.191, 6.39], [-11.142, 3.244, 6.395], [-1.61, 3.243, 6.397], [-7.981, 5.202, 6.485], [-4.774, 5.203, 6.486], [-7.98, 3.238, 6.474], [-4.774, 3.239, 6.478], [-0.001, 0.654, 7.211], [-12.751, 2.592, 7.255], [-6.379, 2.608, 7.373], [-3.154, 2.604, 7.372], [-9.597, 2.601, 7.375], [-9.593, 0.64, 7.41], [-3.158, 0.643, 7.417], [-6.377, 0.649, 7.434], [-12.72, 5.172, 8.98], [-12.748, 3.261, 9.035], [-6.381, 3.26, 9.223], [-9.653, 3.25, 9.216], [-3.098, 3.254, 9.219], [-6.382, 5.214, 9.272], [-9.732, 5.197, 9.267], [-3.037, 5.204, 9.266], [-1.385, 0.668, 10.117], [-11.353, 0.675, 10.121], [-8.052, 0.656, 10.148], [-4.706, 0.656, 10.151], [-4.744, 2.742, 10.149], [-8.014, 2.742, 10.152], [-1.475, 2.687, 10.179], [-11.269, 2.634, 10.185], [-0.186, 0.556, 11.805], [-8.415, 0.574, 12.058], [-4.418, 0.571, 12.078], [-0.047, 3.184, 12.294], [-8.566, 3.2, 12.461], [-4.299, 3.197, 12.469], [-10.678, 1.86, 13.095], [-2.182, 1.866, 13.104], [-2.181, 4.498, 13.117], [-10.682, 4.51, 13.12], [-6.43, 4.49, 13.163], [-6.429, 1.88, 13.166], [-0.055, 1.895, 14.744], [-0.056, 4.483, 14.752], [-8.559, 1.895, 14.81], [-4.305, 1.893, 14.816], [-8.553, 4.488, 14.822], [-4.306, 4.487, 14.825], [-10.693, 0.594, 15.504], [-2.171, 0.593, 15.515], [-6.434, 0.597, 15.578], [-2.175, 3.19, 15.62], [-6.431, 3.191, 15.659], [-10.688, 3.192, 15.602], [-0.054, 0.597, 17.188], [-4.301, 0.595, 17.228], [-8.562, 0.599, 17.228], [-0.054, 3.194, 17.178], [-4.302, 3.192, 17.222], [-8.562, 3.196, 17.218], [-2.173, 4.497, 18.046], [-6.432, 4.498, 18.065], [-10.688, 4.499, 18.037], [-2.172, 1.886, 18.039], [-6.434, 1.886, 18.058], [-10.688, 1.89, 18.038], [-0.054, 4.5, 19.639], [-4.303, 4.495, 19.655], [-8.559, 4.5, 19.653], [-0.054, 1.889, 19.64], [-4.303, 1.885, 19.632], [-8.558, 1.889, 19.654], [-2.178, 3.189, 20.502], [-6.433, 3.19, 20.516], [-10.685, 3.198, 20.483], [-2.177, 0.6, 20.486], [-6.431, 0.6, 20.496], [-10.685, 0.603, 20.474], [-0.053, 3.196, 22.055], [-4.304, 3.181, 22.039], [-8.56, 3.197, 22.067]]}, "structure_relaxed_in_r2scan": {"lattice_angstrom": [[0.0, 5.194, 0.0], [-12.754, 0.0, 0.0], [-5.894, 2.538, 37.911]], "species": ["W", "W", "W", "Ir", "Ir", "Ir", "Ir", "Ir", "Ir", "Ir", "Ir", "Ir", "Ir", "Ir", "Ir", "Ir", "Ir", "Ir", "W", "W", "W", "Ir", "Ga", "Ga", "N", "Ga", "Ga", "N", "N", "N", "Ga", "N", "Ga", "Ga", "Ga", "N", "N", "N", "N", "Ga", "Ga", "Ga", "Ga", "N", "N", "N", "N", "N", "Ga", "Ga", "Ga", "N", "Ga", "Ga", "N", "Ga", "N", "Ga", "N", "Ga", "N", "Ga", "N", "Ga", "N", "Ga", "N", "Ga", "N", "Ga", "N", "Ga", "N", "Ga", "N", "Ga", "N", "Ga", "N", "Ga", "N", "Ga", "N", "Ga", "N", "Ga", "N", "Ga", "N", "Ga", "N", "Ga", "N", "Ga", "N", "Ga", "N", "Ga", "N", "Ga", "N", "Ga", "N", "Ga", "N", "Ga", "N", "Ga", "N", "Ga", "N", "Ga", "N", "Ga", "N", "Ga", "N", "Ga", "Ga", "N", "N", "Ga", "Ga", "N", "N", "N", "Ga", "Ga", "Ga", "Ga", "N", "N", "N", "Ga", "N", "N", "N", "N", "Ga", "Ga", "Ga", "N", "N", "N", "N", "Ga", "Ga", "Ga", "Ga", "W", "W", "W", "Ir", "Ir", "Ir", "Ir", "Ir", "Ir", "Ir", "Ir", "Ir", "Ir", "Ir", "Ir", "Ir", "Ir", "Ir", "W", "W", "W", "Ir", "Ir", "Ir", "Ir", "Ir", "Ir", "W", "W", "W", "Ir", "Ir", "Ir", "Ir", "Ir", "Ir", "Ir", "Ir", "Ir", "Ir", "Ir", "Ir", "W", "W", "W", "Ir", "Ir", "Ir", "Ir", "Ir", "Ir"], "cartesian_positions_angstrom": [[-11.152, 3.268, -15.7], [-6.92, 3.268, -15.668], [-2.635, 3.268, -15.662], [-0.526, 1.943, -14.987], [-9.026, 1.942, -14.993], [-4.779, 1.967, -14.971], [-4.779, 4.568, -14.951], [-0.509, 4.571, -14.92], [-9.043, 4.57, -14.927], [-11.151, 1.915, -13.493], [-2.658, 4.582, -13.287], [-6.899, 4.582, -13.292], [-2.643, 1.976, -13.291], [-6.915, 1.976, -13.295], [-11.151, 4.439, -13.224], [-4.78, 0.687, -12.565], [-0.491, 0.704, -12.423], [-9.061, 0.704, -12.428], [-4.78, 3.244, -12.201], [-0.962, 3.256, -11.842], [-8.599, 3.256, -11.849], [-11.161, 2.761, -11.118], [-11.161, 0.112, -10.297], [-4.782, 0.173, -10.222], [-4.783, 3.303, -10.226], [-8.041, 0.227, -10.179], [-1.524, 0.229, -10.178], [-1.61, 3.301, -10.09], [-7.957, 3.3, -10.094], [-3.168, 0.697, -9.228], [-3.21, 2.636, -9.227], [-6.398, 0.697, -9.229], [-6.357, 2.635, -9.229], [-12.606, 2.564, -9.155], [-9.712, 2.565, -9.157], [-12.736, 0.61, -9.089], [-9.583, 0.61, -9.092], [-3.196, 3.259, -7.398], [-6.37, 3.259, -7.399], [-3.178, 5.218, -7.382], [-6.388, 5.218, -7.382], [-12.746, 5.168, -7.308], [-9.573, 5.168, -7.31], [-12.744, 3.218, -7.336], [-9.575, 3.218, -7.337], [-4.783, 0.656, -6.468], [-1.607, 0.639, -6.427], [-7.959, 0.639, -6.428], [-4.783, 2.613, -6.453], [-1.601, 2.59, -6.45], [-7.965, 2.59, -6.451], [-11.159, 0.624, -6.391], [-11.159, 2.57, -6.401], [-4.783, 0.01, -4.611], [-4.783, 3.243, -4.616], [-1.598, 0.0, -4.593], [-1.598, 3.237, -4.611], [-11.159, -0.007, -4.573], [-11.16, 3.236, -4.584], [-7.968, 0.0, -4.594], [-7.968, 3.237, -4.612], [-6.377, 2.599, -3.682], [-6.377, 0.642, -3.682], [-3.188, 2.599, -3.682], [-3.188, 0.642, -3.682], [0.0, 2.599, -3.682], [0.0, 0.642, -3.682], [-9.565, 2.599, -3.682], [-9.565, 0.642, -3.682], [-3.188, 0.002, -1.841], [-3.188, 3.239, -1.841], [0.0, 0.002, -1.841], [0.0, 3.239, -1.841], [-9.565, 0.002, -1.841], [-9.565, 3.239, -1.841], [-6.377, 0.002, -1.841], [-6.377, 3.239, -1.841], [-4.783, 2.599, -0.92], [-4.783, 0.642, -0.92], [-1.594, 2.599, -0.92], [-1.594, 0.642, -0.92], [-11.16, 2.599, -0.92], [-11.16, 0.642, -0.92], [-7.971, 2.599, -0.92], [-7.971, 0.642, -0.92], [-1.594, 0.002, 0.92], [-1.594, 3.239, 0.92], [-11.16, 0.002, 0.92], [-11.16, 3.239, 0.92], [-7.971, 0.002, 0.92], [-7.971, 3.239, 0.92], [-4.783, 0.002, 0.92], [-4.783, 3.239, 0.92], [-3.188, 2.599, 1.841], [-3.188, 0.642, 1.841], [0.0, 2.599, 1.841], [0.0, 0.642, 1.841], [-9.565, 2.599, 1.841], [-9.565, 0.642, 1.841], [-6.377, 2.599, 1.841], [-6.377, 0.642, 1.841], [0.0, 0.002, 3.682], [0.0, 3.239, 3.682], [-9.565, 0.002, 3.682], [-9.565, 3.239, 3.682], [-6.377, 0.002, 3.682], [-6.377, 3.239, 3.682], [-3.188, 0.002, 3.682], [-3.188, 3.239, 3.682], [-1.6, 2.593, 4.572], [-1.604, 0.645, 4.569], [-11.154, 2.593, 4.572], [-11.15, 0.645, 4.569], [-7.974, 2.6, 4.617], [-7.971, 0.637, 4.634], [-4.781, 2.601, 4.617], [-4.783, 0.638, 4.635], [-11.143, 5.186, 6.392], [-1.621, 5.186, 6.393], [-11.146, 3.24, 6.384], [-1.618, 3.24, 6.385], [-7.986, 5.196, 6.493], [-4.777, 5.196, 6.494], [-7.984, 3.235, 6.47], [-4.781, 3.235, 6.472], [-0.006, 0.65, 7.204], [-12.758, 2.587, 7.251], [-6.384, 2.603, 7.379], [-3.157, 2.598, 7.372], [-9.609, 2.597, 7.372], [-9.598, 0.637, 7.411], [-3.166, 0.637, 7.415], [-6.383, 0.643, 7.439], [-12.758, 5.175, 8.998], [-12.761, 3.259, 9.015], [-6.389, 3.247, 9.227], [-9.674, 3.246, 9.203], [-3.1, 3.246, 9.205], [-6.389, 5.195, 9.28], [-9.751, 5.188, 9.27], [-3.025, 5.19, 9.276], [-1.4, 0.667, 10.117], [-11.37, 0.668, 10.115], [-8.068, 0.648, 10.168], [-4.712, 0.647, 10.17], [-4.735, 2.712, 10.133], [-8.042, 2.713, 10.136], [-1.471, 2.635, 10.17], [-11.302, 2.627, 10.179], [-0.055, 0.552, 11.917], [-8.419, 0.578, 12.09], [-4.4, 0.579, 12.099], [-0.039, 3.187, 12.262], [-8.537, 3.21, 12.437], [-4.298, 3.208, 12.442], [-10.652, 1.886, 13.085], [-2.18, 1.888, 13.09], [-2.174, 4.49, 13.118], [-10.659, 4.49, 13.12], [-6.418, 4.49, 13.197], [-6.418, 1.901, 13.183], [-0.04, 1.908, 14.729], [-0.04, 4.496, 14.734], [-8.551, 1.907, 14.818], [-4.286, 1.907, 14.817], [-8.551, 4.502, 14.831], [-4.286, 4.503, 14.827], [-10.687, 0.605, 15.458], [-2.149, 0.605, 15.461], [-6.418, 0.606, 15.538], [-2.154, 3.205, 15.649], [-6.418, 3.204, 15.679], [-10.683, 3.204, 15.648], [-0.039, 0.604, 17.153], [-4.289, 0.606, 17.206], [-8.552, 0.606, 17.211], [-0.041, 3.201, 17.2], [-4.288, 3.201, 17.23], [-8.55, 3.203, 17.23], [-2.16, 4.509, 18.065], [-6.421, 4.51, 18.087], [-10.676, 4.51, 18.068], [-2.158, 1.895, 18.052], [-6.424, 1.896, 18.075], [-10.676, 1.897, 18.061], [-0.04, 4.51, 19.662], [-4.29, 4.512, 19.666], [-8.551, 4.51, 19.676], [-0.041, 1.898, 19.654], [-4.29, 1.898, 19.644], [-8.55, 1.897, 19.67], [-2.164, 3.2, 20.524], [-6.422, 3.2, 20.542], [-10.672, 3.206, 20.521], [-2.166, 0.612, 20.527], [-6.418, 0.612, 20.533], [-10.674, 0.61, 20.528], [-0.042, 3.196, 22.069], [-4.293, 3.195, 22.043], [-8.547, 3.197, 22.086]]}}, {"contact_face": "(10-11)", "contact_strains_percent": [-1.7, -5.7], "area_angstrom2": 66.2, "formula": "Ga66Ir54N64W16", "electron_barrier_eV": 1.38, "hole_barrier_eV": 1.78, "interface_energy_J_per_m2": 2.5, "k_mesh": [6, 2, 1], "largest_force_eV_per_angstrom": 0.042, "relaxation_settled": true, "thickest_mixed_layer_angstrom": 0.1, "contact_atoms": 70, "contact_atoms_over_3.6_angstrom_from_the_semiconductors": 48, "structure_from_the_learned_potential": {"lattice_angstrom": [[0.0, 5.194, 0.0], [-12.754, 0.0, 0.0], [3.875, 0.029, 37.922]], "species": ["Ir", "Ir", "W", "W", "Ir", "Ir", "W", "W", "Ir", "Ir", "Ir", "Ir", "Ir", "Ga", "Ir", "Ir", "N", "Ga", "Ga", "N", "N", "N", "Ga", "Ga", "Ga", "Ga", "Ga", "N", "Ga", "N", "N", "N", "N", "Ga", "N", "N", "N", "Ga", "Ga", "Ga", "N", "Ga", "N", "Ga", "Ga", "N", "N", "Ga", "Ga", "N", "Ga", "N", "Ga", "N", "Ga", "N", "Ga", "N", "Ga", "N", "Ga", "N", "Ga", "N", "Ga", "N", "Ga", "N", "Ga", "N", "Ga", "N", "Ga", "N", "Ga", "N", "Ga", "N", "Ga", "N", "Ga", "N", "Ga", "N", "Ga", "N", "Ga", "N", "Ga", "N", "Ga", "N", "Ga", "N", "Ga", "N", "Ga", "N", "Ga", "N", "Ga", "N", "Ga", "N", "Ga", "N", "Ga", "N", "Ga", "N", "Ga", "N", "Ga", "N", "N", "Ga", "Ga", "N", "Ga", "N", "Ga", "Ga", "Ga", "N", "N", "Ga", "N", "N", "N", "N", "N", "Ga", "N", "Ga", "Ga", "Ga", "Ga", "Ga", "N", "N", "N", "Ga", "Ga", "N", "Ir", "Ir", "Ga", "Ir", "Ir", "Ir", "Ir", "Ir", "W", "W", "Ir", "Ir", "W", "W", "Ir", "Ir", "Ir", "Ir", "Ir", "Ir", "Ir", "Ir", "Ir", "Ir", "Ir", "Ir", "W", "W", "W", "W", "Ir", "Ir", "Ir", "Ir", "Ir", "Ir", "Ir", "Ir", "Ir", "Ir", "Ir", "Ir", "W", "W", "W", "W", "Ir", "Ir", "Ir", "Ir", "Ir", "Ir", "Ir", "Ir", "Ir", "Ir"], "cartesian_positions_angstrom": [[-3.47, 4.627, -14.242], [-9.821, 2.041, -14.262], [-3.366, 2.067, -14.194], [-9.766, 4.587, -14.162], [-12.453, 4.572, -13.752], [-6.073, 1.942, -13.707], [-12.504, 1.993, -13.626], [-6.149, 4.539, -13.634], [-8.123, 0.67, -12.638], [-1.732, 0.694, -12.643], [-8.087, 3.209, -12.376], [-10.796, 0.681, -12.213], [-1.674, 3.311, -12.366], [-4.313, 0.817, -12.111], [-4.483, 3.409, -12.044], [-10.918, 3.251, -12.058], [-7.98, 3.255, -10.244], [-8.015, 5.242, -10.228], [-1.601, 0.08, -10.219], [-1.605, 3.277, -10.228], [-4.773, 3.232, -9.996], [-11.142, 3.273, -10.035], [-11.168, 5.22, -9.918], [-4.782, 5.14, -9.86], [-6.425, 2.58, -9.269], [-9.52, 2.592, -9.229], [-0.034, 2.608, -9.271], [-6.424, 0.635, -9.196], [-3.136, 2.59, -9.21], [-0.051, 0.664, -9.158], [-3.156, 0.65, -9.129], [-9.525, 0.654, -9.119], [-6.396, 3.225, -7.399], [-6.407, 5.181, -7.338], [-0.013, 3.237, -7.396], [-9.55, 3.234, -7.371], [-3.169, 3.234, -7.361], [-0.022, 5.191, -7.329], [-9.546, 5.185, -7.306], [-3.165, 5.185, -7.304], [-4.793, 0.631, -6.447], [-4.789, 2.593, -6.466], [-11.165, 0.637, -6.438], [-11.163, 2.597, -6.466], [-7.968, 2.595, -6.435], [-7.966, 0.642, -6.406], [-1.59, 0.645, -6.403], [-1.583, 2.598, -6.432], [-4.785, -0.001, -4.598], [-4.784, 3.233, -4.617], [-1.592, -0.002, -4.576], [-1.593, 3.239, -4.598], [-11.161, -0.001, -4.596], [-11.161, 3.234, -4.616], [-7.969, -0.004, -4.578], [-7.97, 3.237, -4.599], [-6.377, 2.599, -3.682], [-6.377, 0.642, -3.682], [-3.188, 2.599, -3.682], [-3.188, 0.642, -3.682], [0.0, 2.599, -3.682], [0.0, 0.642, -3.682], [-9.565, 2.599, -3.682], [-9.565, 0.642, -3.682], [-3.188, 0.002, -1.841], [-3.188, 3.239, -1.841], [0.0, 0.002, -1.841], [0.0, 3.239, -1.841], [-9.565, 0.002, -1.841], [-9.565, 3.239, -1.841], [-6.377, 0.002, -1.841], [-6.377, 3.239, -1.841], [-4.783, 2.599, -0.92], [-4.783, 0.642, -0.92], [-1.594, 2.599, -0.92], [-1.594, 0.642, -0.92], [-11.16, 2.599, -0.92], [-11.16, 0.642, -0.92], [-7.971, 2.599, -0.92], [-7.971, 0.642, -0.92], [-1.594, 0.002, 0.92], [-1.594, 3.239, 0.92], [-11.16, 0.002, 0.92], [-11.16, 3.239, 0.92], [-7.971, 0.002, 0.92], [-7.971, 3.239, 0.92], [-4.783, 0.002, 0.92], [-4.783, 3.239, 0.92], [-3.188, 2.599, 1.841], [-3.188, 0.642, 1.841], [0.0, 2.599, 1.841], [0.0, 0.642, 1.841], [-9.565, 2.599, 1.841], [-9.565, 0.642, 1.841], [-6.377, 2.599, 1.841], [-6.377, 0.642, 1.841], [0.0, 0.002, 3.682], [0.0, 3.239, 3.682], [-9.565, 0.002, 3.682], [-9.565, 3.239, 3.682], [-6.377, 0.002, 3.682], [-6.377, 3.239, 3.682], [-3.188, 0.002, 3.682], [-3.188, 3.239, 3.682], [-1.596, 2.596, 4.578], [-1.596, 0.642, 4.598], [-11.157, 2.598, 4.596], [-11.159, 0.64, 4.615], [-7.972, 2.597, 4.576], [-7.973, 0.644, 4.596], [-4.779, 2.598, 4.598], [-4.782, 0.638, 4.617], [-7.981, 5.201, 6.432], [-7.976, 3.249, 6.402], [-1.6, 3.246, 6.405], [-1.597, 5.198, 6.435], [-11.156, 5.201, 6.465], [-11.154, 3.241, 6.438], [-4.776, 5.197, 6.466], [-4.773, 3.235, 6.446], [-6.4, 2.598, 7.303], [-0.018, 2.596, 7.306], [-9.542, 2.602, 7.329], [-6.396, 0.646, 7.36], [-0.016, 0.646, 7.37], [-3.158, 2.594, 7.337], [-9.553, 0.648, 7.395], [-3.171, 0.638, 7.398], [-0.04, 3.263, 9.118], [-6.409, 3.261, 9.125], [-9.515, 3.273, 9.159], [-6.428, 5.202, 9.209], [-3.142, 3.247, 9.194], [-0.046, 5.201, 9.227], [-9.529, 5.218, 9.27], [-3.141, 5.192, 9.269], [-4.783, 2.56, 9.859], [-11.151, 2.635, 9.917], [-11.178, 0.688, 10.033], [-4.794, 0.652, 9.998], [-7.96, 0.695, 10.225], [-7.959, 2.691, 10.216], [-1.549, 2.66, 10.225], [-1.585, 0.674, 10.242], [-11.392, 0.68, 12.056], [-5.084, 0.832, 12.048], [-5.251, 3.436, 12.11], [-11.523, 3.302, 12.21], [-7.888, 0.734, 12.366], [-1.477, 0.637, 12.378], [-1.444, 3.29, 12.631], [-7.831, 3.314, 12.639], [-3.415, 1.969, 13.635], [-9.814, 4.613, 13.631], [-3.492, 4.566, 13.703], [-9.866, 2.0, 13.747], [-12.554, 2.015, 14.161], [-6.197, 4.688, 14.196], [-12.497, 4.665, 14.259], [-6.094, 2.053, 14.241], [-1.788, 3.338, 15.406], [-8.163, 0.745, 15.351], [-1.803, 0.721, 15.334], [-8.154, 3.318, 15.394], [-10.765, 0.731, 15.932], [-4.401, 3.332, 15.897], [-10.779, 3.313, 15.903], [-4.39, 0.72, 15.894], [-0.071, 2.018, 17.022], [-6.438, 4.632, 17.02], [-0.061, 4.622, 17.02], [-6.438, 2.028, 17.015], [-2.69, 2.032, 17.563], [-9.066, 4.628, 17.56], [-2.686, 4.637, 17.582], [-9.064, 2.025, 17.588], [-4.733, 3.337, 18.674], [-11.111, 0.737, 18.688], [-4.73, 0.723, 18.685], [-11.115, 3.318, 18.676], [-0.958, 0.74, 19.245], [-7.334, 3.334, 19.231], [-0.959, 3.321, 19.236], [-7.328, 0.721, 19.244], [-3.004, 2.042, 20.337], [-9.381, 4.623, 20.33], [-3.0, 4.63, 20.36], [-9.378, 2.032, 20.362], [-5.629, 2.027, 20.902], [-12.005, 4.627, 20.907], [-5.62, 4.616, 20.897], [-12.007, 2.037, 20.899], [-7.679, 3.33, 21.984], [-1.29, 0.739, 22.02], [-7.664, 0.719, 22.016], [-1.299, 3.32, 22.027], [-3.902, 0.745, 22.515], [-10.281, 3.344, 22.568], [-3.886, 3.321, 22.584], [-10.289, 0.724, 22.527]]}, "structure_relaxed_in_r2scan": {"lattice_angstrom": [[0.0, 5.194, 0.0], [-12.754, 0.0, 0.0], [3.908, -0.012, 37.92]], "species": ["Ir", "Ir", "W", "W", "Ir", "Ir", "W", "W", "Ir", "Ir", "Ir", "Ir", "Ir", "Ga", "Ir", "Ir", "N", "Ga", "Ga", "N", "N", "N", "Ga", "Ga", "Ga", "Ga", "Ga", "N", "Ga", "N", "N", "N", "N", "Ga", "N", "N", "N", "Ga", "Ga", "Ga", "N", "Ga", "N", "Ga", "Ga", "N", "N", "Ga", "Ga", "N", "Ga", "N", "Ga", "N", "Ga", "N", "Ga", "N", "Ga", "N", "Ga", "N", "Ga", "N", "Ga", "N", "Ga", "N", "Ga", "N", "Ga", "N", "Ga", "N", "Ga", "N", "Ga", "N", "Ga", "N", "Ga", "N", "Ga", "N", "Ga", "N", "Ga", "N", "Ga", "N", "Ga", "N", "Ga", "N", "Ga", "N", "Ga", "N", "Ga", "N", "Ga", "N", "Ga", "N", "Ga", "N", "Ga", "N", "Ga", "N", "Ga", "N", "Ga", "N", "N", "Ga", "Ga", "N", "Ga", "N", "Ga", "Ga", "Ga", "N", "N", "Ga", "N", "N", "N", "N", "N", "Ga", "N", "Ga", "Ga", "Ga", "Ga", "Ga", "N", "N", "N", "Ga", "Ga", "N", "Ir", "Ir", "Ga", "Ir", "Ir", "Ir", "Ir", "Ir", "W", "W", "Ir", "Ir", "W", "W", "Ir", "Ir", "Ir", "Ir", "Ir", "Ir", "Ir", "Ir", "Ir", "Ir", "Ir", "Ir", "W", "W", "W", "W", "Ir", "Ir", "Ir", "Ir", "Ir", "Ir", "Ir", "Ir", "Ir", "Ir", "Ir", "Ir", "W", "W", "W", "W", "Ir", "Ir", "Ir", "Ir", "Ir", "Ir", "Ir", "Ir", "Ir", "Ir"], "cartesian_positions_angstrom": [[-3.487, 4.702, -14.25], [-9.853, 2.083, -14.301], [-3.361, 2.128, -14.155], [-9.798, 4.638, -14.085], [-12.454, 4.632, -13.796], [-6.074, 2.007, -13.708], [-12.522, 2.056, -13.598], [-6.179, 4.597, -13.569], [-8.139, 0.739, -12.608], [-1.702, 0.737, -12.61], [-8.106, 3.278, -12.411], [-10.832, 0.758, -12.187], [-1.63, 3.351, -12.351], [-4.312, 0.854, -12.103], [-4.471, 3.43, -12.041], [-10.945, 3.328, -12.059], [-7.986, 3.269, -10.241], [-8.018, 5.234, -10.215], [-1.602, 0.081, -10.192], [-1.597, 3.295, -10.22], [-4.773, 3.246, -9.983], [-11.134, 3.274, -10.016], [-11.166, 5.216, -9.918], [-4.782, 5.147, -9.88], [-6.43, 2.589, -9.28], [-9.513, 2.596, -9.224], [-0.029, 2.613, -9.264], [-6.426, 0.646, -9.206], [-3.135, 2.601, -9.211], [-0.05, 0.673, -9.149], [-3.155, 0.66, -9.129], [-9.523, 0.662, -9.11], [-6.397, 3.232, -7.4], [-6.406, 5.186, -7.351], [-0.014, 3.243, -7.386], [-9.548, 3.24, -7.361], [-3.169, 3.241, -7.358], [-0.022, 5.196, -7.328], [-9.548, 5.19, -7.307], [-3.168, 5.192, -7.308], [-4.795, 0.637, -6.447], [-4.791, 2.597, -6.472], [-11.166, 0.642, -6.432], [-11.161, 2.599, -6.466], [-7.968, 2.597, -6.436], [-7.962, 0.646, -6.405], [-1.593, 0.65, -6.398], [-1.585, 2.601, -6.431], [-4.786, 0.0, -4.602], [-4.784, 3.235, -4.618], [-1.593, -0.002, -4.578], [-1.593, 3.241, -4.592], [-11.161, -0.0, -4.597], [-11.161, 3.236, -4.612], [-7.968, -0.003, -4.582], [-7.969, 3.238, -4.595], [-6.377, 2.599, -3.682], [-6.377, 0.642, -3.682], [-3.188, 2.599, -3.682], [-3.188, 0.642, -3.682], [0.0, 2.599, -3.682], [0.0, 0.642, -3.682], [-9.565, 2.599, -3.682], [-9.565, 0.642, -3.682], [-3.188, 0.002, -1.841], [-3.188, 3.239, -1.841], [0.0, 0.002, -1.841], [0.0, 3.239, -1.841], [-9.565, 0.002, -1.841], [-9.565, 3.239, -1.841], [-6.377, 0.002, -1.841], [-6.377, 3.239, -1.841], [-4.783, 2.599, -0.92], [-4.783, 0.642, -0.92], [-1.594, 2.599, -0.92], [-1.594, 0.642, -0.92], [-11.16, 2.599, -0.92], [-11.16, 0.642, -0.92], [-7.971, 2.599, -0.92], [-7.971, 0.642, -0.92], [-1.594, 0.002, 0.92], [-1.594, 3.239, 0.92], [-11.16, 0.002, 0.92], [-11.16, 3.239, 0.92], [-7.971, 0.002, 0.92], [-7.971, 3.239, 0.92], [-4.783, 0.002, 0.92], [-4.783, 3.239, 0.92], [-3.188, 2.599, 1.841], [-3.188, 0.642, 1.841], [0.0, 2.599, 1.841], [0.0, 0.642, 1.841], [-9.565, 2.599, 1.841], [-9.565, 0.642, 1.841], [-6.377, 2.599, 1.841], [-6.377, 0.642, 1.841], [0.0, 0.002, 3.682], [0.0, 3.239, 3.682], [-9.565, 0.002, 3.682], [-9.565, 3.239, 3.682], [-6.377, 0.002, 3.682], [-6.377, 3.239, 3.682], [-3.188, 0.002, 3.682], [-3.188, 3.239, 3.682], [-1.597, 2.594, 4.582], [-1.596, 0.641, 4.595], [-11.158, 2.596, 4.596], [-11.158, 0.639, 4.612], [-7.973, 2.595, 4.577], [-7.973, 0.643, 4.593], [-4.779, 2.597, 4.602], [-4.781, 0.638, 4.618], [-7.981, 5.194, 6.43], [-7.973, 3.244, 6.399], [-1.604, 3.239, 6.406], [-1.598, 5.191, 6.435], [-11.159, 5.194, 6.466], [-11.154, 3.236, 6.433], [-4.775, 5.191, 6.472], [-4.771, 3.231, 6.449], [-6.399, 2.591, 7.308], [-0.018, 2.589, 7.308], [-9.544, 2.594, 7.328], [-6.398, 0.64, 7.359], [-0.018, 0.639, 7.362], [-3.16, 2.585, 7.351], [-9.552, 0.641, 7.386], [-3.169, 0.63, 7.4], [-0.044, 3.254, 9.111], [-6.412, 3.252, 9.13], [-9.517, 3.265, 9.149], [-6.432, 5.192, 9.212], [-3.142, 3.237, 9.206], [-0.054, 5.188, 9.224], [-9.538, 5.205, 9.265], [-3.137, 5.18, 9.28], [-4.784, 2.544, 9.881], [-11.154, 2.614, 9.919], [-11.187, 0.671, 10.017], [-4.794, 0.643, 9.984], [-7.97, 0.692, 10.221], [-7.965, 2.672, 10.193], [-1.548, 2.631, 10.216], [-1.581, 0.666, 10.242], [-11.379, 0.721, 12.06], [-5.098, 0.825, 12.041], [-5.258, 3.442, 12.103], [-11.491, 3.346, 12.189], [-7.938, 0.746, 12.354], [-1.464, 0.672, 12.412], [-1.432, 3.327, 12.61], [-7.87, 3.325, 12.611], [-3.391, 1.991, 13.57], [-9.802, 4.644, 13.6], [-3.497, 4.595, 13.71], [-9.87, 2.025, 13.798], [-12.527, 2.031, 14.086], [-6.212, 4.716, 14.154], [-12.472, 4.67, 14.302], [-6.085, 2.094, 14.25], [-1.781, 3.356, 15.395], [-8.152, 0.767, 15.348], [-1.814, 0.744, 15.319], [-8.16, 3.358, 15.39], [-10.758, 0.751, 15.956], [-4.386, 3.363, 15.896], [-10.772, 3.338, 15.923], [-4.404, 0.751, 15.889], [-0.071, 2.039, 17.015], [-6.429, 4.652, 17.03], [-0.058, 4.642, 16.998], [-6.425, 2.053, 16.986], [-2.679, 2.051, 17.546], [-9.05, 4.65, 17.557], [-2.682, 4.658, 17.587], [-9.061, 2.048, 17.623], [-4.72, 3.354, 18.68], [-11.114, 0.757, 18.696], [-4.716, 0.742, 18.695], [-11.116, 3.341, 18.684], [-0.944, 0.757, 19.241], [-7.304, 3.354, 19.225], [-0.948, 3.339, 19.226], [-7.301, 0.744, 19.238], [-2.982, 2.06, 20.335], [-9.357, 4.644, 20.299], [-2.985, 4.648, 20.375], [-9.368, 2.052, 20.364], [-5.606, 2.044, 20.924], [-11.993, 4.649, 20.935], [-5.593, 4.635, 20.906], [-11.989, 2.055, 20.892], [-7.66, 3.347, 21.965], [-1.277, 0.765, 22.025], [-7.645, 0.74, 21.999], [-1.26, 3.347, 22.033], [-3.882, 0.758, 22.526], [-10.266, 3.363, 22.574], [-3.85, 3.34, 22.602], [-10.258, 0.76, 22.532]]}}], "notes_on_the_results": {"known_limit": "This design's search didn't favour stoichiometric faces.", "notes": ["the chemical potentials given are in the middle of the range that the two crystals allow; the search could add or remove atoms at those, as if from a reservoir, and the interface energy includes what that gained; had the two crystals been their only source, with pure elements left over, the same cells would give about 2.5 J/m², or less if those elements reacted in turn"]}, "run_times": ["structure search with the learned potential PET-MAD, 3 runs (143 to 200 atoms): 771 to 1,163 s each on 16 vCPUs (AMD EPYC, Intel Xeon).", "r²SCAN relaxation in our DFT code, 3 runs (143 to 200 atoms): 631 to 1,155 s each on 16 vCPUs (AMD EPYC).", "r²SCAN single point in our DFT code (143 atoms): 631 s on 16 vCPUs (AMD EPYC).", "r²SCAN single point in our DFT code, 2 runs (200 atoms): 279 to 299 s each on 16 vCPUs (AMD EPYC)."]}